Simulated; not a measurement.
{"formula": "VMo11", "space_group": "Immm", "property": "electric field gradients and quadrupole couplings", "method": {"name": "r²SCAN", "program": "dft", "known_error": "In our tests on 74 crystals, 83 quadrupole couplings of various elements lay typically 10% from the measured ones, and within 25% four times in five, though small ones can be far off."}, "caution": "Some of these results are doubtful; see the notes after them.", "structure": {"cell": {"a": 4.436, "b": 6.277, "c": 13.305}, "sites": [["V", "2a", 0, 0, 0], ["Mo", "2d", 0.5, 0, 0.5], ["Mo", "4h", 0, 0.2521, 0.5], ["Mo", "4i", 0, 0, 0.3333], ["Mo", "4j", 0.5, 0, 0.1656], ["Mo", "8l", 0, 0.2488, 0.1658]], "relaxed_in": "r²SCAN", "starting_structure": "a guess, made by putting other elements into another crystal's structure, and relaxing or resizing it with learned potentials"}, "values": {"sites": null}, "ground_state": {"method": "r²SCAN", "program": "dft", "energy_above_hull_meV_per_atom": 0, "magnetic_order": "none"}, "notes_on_the_results": {"notes": ["The gradients are for atoms at rest. Vzz is the tensor's principal value of largest size, in 10²¹ V/m², and η its asymmetry. C_Q is the size of eQVzz/h, for ⁵¹V, which has spin 7/2 and Q = −52 mb (Stone, IAEA, INDC(NDS)-0833, 2021). A site's number counts its element's sites in the structure's order. None is given as a value, since a gradient at V didn't settle.", "The gradient at V didn't settle, since its Vzz of about −0.09 changes by 0.07 on a coarser mesh of k-points.", "Vzz at other sites: Mo1 −0.05 (with η = 0.82, so of unsure sign), Mo2 −0.27, Mo3 +0.16, Mo4 +0.09, Mo5 +0.23. Vzz at Mo is unsure, since it changes much with the k-points.", "At another element's site that isn't called unsure, a coarser mesh of k-points may change the gradient by up to a quarter, or by 0.04 × 10²¹ V/m² where it is small."]}, "run_times": {"this_property": ["r²SCAN single point with electric field gradients (12 atoms, 1,080 k-points): 17 s on 16 vCPUs (AMD EPYC).", "r²SCAN single point with electric field gradients (12 atoms, 480 k-points): 28 s on 4 vCPUs (AMD EPYC).", "Together these used 6.4 vCPU-minutes."]}}